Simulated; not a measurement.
{"material": "amorphous Ge₂₉As₁₄Sb₆Te₅₁", "family": "selector and phase-change alloys", "design": {"base": "Te", "second": "Sb", "second_percent": 6, "third": "Ge", "third_percent": 29, "fourth": "As", "fourth_percent": 14}, "nominal_atomic_percent": {"As": 14.0, "Ge": 29.0, "Sb": 6.0, "Te": 51.0}, "method": "One cell of this glass, which learned potentials quenched from the melt and DFT then relaxed. One cell's values scatter about the glass's. The melts were cooled under a load, which was chosen to bring six trial glasses near their measured densities. So fast a quench leaves more disorder than a real glass has, and the composition may really crystallise or unmix. VASP then calculated the cells in r²SCAN+rVV10 at one k-point, without spin. A cell counts as relaxed if no force is over 0.15 eV/Å. A learned potential proposes how the ions follow a strain or a field, and directions in which it slides are pinned. That can leave one cell's modulus a fifth too high. The moduli are Voigt's averages, an upper bound. Neighbours are counted within 0.4 Å of the sum of their covalent radii but not across four-membered rings, and their means are over the atoms. The mean bond length averages each kind of bond's median. The formation energy is from the elements' crystals and molecules, whose runs had their own cutoff and k-meshes, with no correction. The electrons' responses are plain r²SCAN's. The spectrum is of independent electrons on a finer mesh, with the empty bands raised by HSE06's shift. Tauc's line is fitted where α is 100,000 to 400,000 per cm. The index is at 1550 nm, from that spectrum alone. The index leaves out the defects' absorption, below the Tauc gap or under 0.25 eV in r²SCAN. A nearly gapless cell's index can be a fifth from the others'.", "check_against_measurements": {"summary": "Against measurements on chalcogenide films and glasses, this method's mean error, and its root-mean-square error in a change, were: density 3% low and 4% (32 cases, and 1 with no value); Young's modulus 14% low and 20% (32 cases); index 7% high and 11% (18 cases); dielectric constant κ 4% high and 24% (8 cases, and 2 with no value); Tauc gap 22% low and 29% (27 cases). Over amorphous materials of all sorts, they were 1% high and 2% for 50 bond lengths, and 1% high and 13% for 53 coordination numbers. Between like materials the Tauc gap did no better than predicting no change. There were too few cases to judge dielectric constant κ. No formation energy or thermal conductivity was compared.", "properties": {"density": {"bar": "met", "least_change_taken_as_resolved": "10%"}, "Young's modulus": {"bar": "missed, with an error in a change of 20%, against a bar of 13% and 44% for predicting no change", "least_change_taken_as_resolved": "22%"}, "refractive index": {"bar": "missed, with an error in a change of 11%, against a bar of 3.5% and 22% for predicting no change", "least_change_taken_as_resolved": "13%"}, "mean bond length": {"bar": "missed, with an error in a change of 2.7% among films, against a bar of 2% and 22% for predicting no change", "least_change_taken_as_resolved": "4%"}, "mean coordination number": {"bar": "missed, with an error in a change of 13% (15% among films), against a bar of 10% and 69% for predicting no change", "least_change_taken_as_resolved": "17%"}}, "failed": {"Tauc gap, between like materials": "an error in a change of 29%, against a bar of 9% and 24% for predicting no change"}}, "atoms_in_the_cell": {"As": 14, "Ge": 29, "Sb": 6, "Te": 51}, "density_g_per_cm3": 5.388, "youngs_modulus_gpa": 23.589, "mean_coordination": 2.76, "mean_bond_length_angstrom": 2.646, "formation_energy_ev_per_atom": 0.052, "refractive_index": 4.562, "tauc_gap_ev": 0.533, "bulk_modulus_gpa": 18.85, "shear_modulus_gpa": 9.133, "electronic_dielectric_constant": 15.352, "hse06_gap_between_levels_at_gamma_ev": 0.787, "failures": [], "structure_from_the_learned_potential": {"cubic_cell_side_angstrom": 14.706, "positions_angstrom": {"As": [[14.105, 7.039, 9.182], [13.017, 1.362, 11.254], [12.474, 10.0, 7.377], [11.628, 0.403, 0.421], [11.557, 7.775, 7.093], [6.319, 4.223, 5.899], [14.592, 3.41, 1.901], [12.517, 12.743, 0.701], [12.331, 9.473, 3.253], [5.068, 4.317, 8.076], [6.632, 6.437, 10.605], [8.059, 6.816, 7.088], [6.241, 11.315, 10.303], [6.795, 4.109, 9.845]], "Ge": [[13.901, 5.582, 0.668], [2.924, 3.687, 0.258], [1.181, 4.547, 4.545], [9.469, 8.464, 8.203], [1.867, 14.217, 9.631], [11.297, 0.218, 12.678], [5.332, 12.529, 8.389], [1.795, 6.458, 9.143], [4.401, 1.972, 7.635], [7.333, 13.047, 2.748], [9.097, 1.107, 3.203], [13.164, 2.159, 6.943], [1.821, 14.325, 0.193], [8.638, 4.728, 8.337], [5.687, 9.502, 2.111], [1.266, 11.981, 14.003], [12.612, 3.585, 3.312], [4.911, 13.398, 2.492], [2.883, 7.183, 1.585], [1.582, 11.892, 3.119], [13.697, 9.873, 5.286], [13.56, 2.038, 0.111], [9.016, 5.114, 4.154], [1.96, 1.469, 8.119], [0.99, 8.312, 5.352], [14.104, 14.016, 10.363], [2.329, 1.213, 3.48], [10.929, 1.989, 10.032], [4.54, 12.072, 11.887]], "Sb": [[10.033, 3.678, 0.161], [7.613, 13.438, 11.333], [4.284, 6.323, 11.932], [12.08, 9.442, 11.405], [10.191, 11.61, 14.614], [6.551, 5.629, 0.652]], "Te": [[3.988, 11.312, 1.281], [8.828, 5.815, 13.546], [0.848, 1.396, 13.248], [13.829, 7.276, 11.765], [0.08, 3.076, 9.003], [13.309, 4.603, 5.62], [3.175, 8.518, 9.815], [10.472, 8.265, 4.73], [11.366, 11.988, 3.073], [10.159, 0.074, 8.419], [0.314, 14.38, 2.32], [4.85, 2.187, 5.091], [2.649, 10.384, 12.453], [2.322, 6.264, 6.527], [11.062, 4.499, 9.302], [7.712, 3.238, 2.644], [0.247, 10.359, 1.107], [2.739, 12.226, 8.197], [0.518, 6.86, 3.174], [9.287, 1.834, 12.094], [9.567, 8.264, 10.783], [0.712, 0.913, 5.905], [11.405, 9.082, 14.105], [6.447, 11.249, 6.354], [4.886, 8.107, 4.179], [6.201, 0.302, 8.568], [3.51, 14.5, 11.658], [0.029, 12.163, 5.402], [2.689, 4.46, 10.558], [6.376, 12.455, 13.717], [2.936, 10.003, 5.02], [7.767, 7.098, 2.846], [12.686, 13.563, 8.188], [8.064, 14.184, 4.956], [8.925, 11.023, 7.565], [1.614, 5.935, 14.115], [11.052, 5.401, 2.267], [4.165, 0.676, 0.947], [11.63, 1.225, 3.879], [5.061, 3.805, 13.257], [13.812, 12.39, 12.469], [8.551, 14.519, 0.956], [8.018, 10.531, 2.678], [5.865, 7.616, 8.356], [5.48, 8.147, 14.543], [3.982, 4.882, 2.477], [8.444, 2.814, 6.609], [0.095, 9.504, 8.605], [12.545, 4.049, 13.381], [3.615, 13.726, 4.697], [10.341, 12.517, 11.804]]}}, "structure_relaxed_by_dft": {"cubic_cell_side_angstrom": 14.741, "positions_angstrom": {"As": [[14.139, 7.017, 9.202], [13.066, 1.344, 11.271], [12.504, 9.983, 7.495], [11.672, 0.397, 0.401], [11.577, 7.769, 7.061], [6.389, 4.17, 5.913], [14.646, 3.463, 1.904], [12.611, 12.811, 0.652], [12.375, 9.544, 3.278], [5.099, 4.273, 8.073], [6.663, 6.379, 10.606], [8.092, 6.817, 7.099], [6.331, 11.331, 10.384], [6.831, 4.044, 9.845]], "Ge": [[13.927, 5.611, 0.644], [2.862, 3.669, 0.312], [1.168, 4.655, 4.493], [9.489, 8.433, 8.232], [1.84, 14.215, 9.631], [11.296, 0.2, 12.683], [5.364, 12.53, 8.455], [1.807, 6.423, 9.143], [4.381, 1.935, 7.638], [7.343, 13.118, 2.734], [9.17, 1.139, 3.233], [13.139, 2.309, 6.96], [1.845, 14.378, 0.14], [8.682, 4.702, 8.323], [5.68, 9.515, 2.088], [1.296, 11.982, 14.033], [12.634, 3.656, 3.289], [4.911, 13.448, 2.483], [2.846, 7.226, 1.697], [1.603, 11.931, 3.213], [13.684, 9.986, 5.363], [13.643, 2.023, 0.137], [8.983, 5.123, 4.204], [1.922, 1.466, 8.116], [0.946, 8.377, 5.543], [14.143, 14.021, 10.384], [2.342, 1.279, 3.396], [10.989, 1.997, 10.044], [4.538, 12.055, 11.917]], "Sb": [[10.065, 3.674, 0.137], [7.594, 13.487, 11.453], [4.318, 6.243, 11.962], [12.068, 9.444, 11.454], [10.279, 11.634, 14.7], [6.518, 5.612, 0.667]], "Te": [[3.96, 11.342, 1.279], [8.794, 5.762, 13.554], [0.915, 1.481, 13.266], [13.958, 7.361, 11.781], [0.041, 3.102, 9.026], [13.318, 4.714, 5.605], [3.185, 8.506, 9.802], [10.464, 8.428, 4.751], [11.399, 12.022, 3.028], [10.264, 14.711, 8.501], [0.328, 14.421, 2.28], [4.874, 2.192, 5.075], [2.663, 10.352, 12.482], [2.365, 6.286, 6.549], [11.105, 4.524, 9.331], [7.727, 3.213, 2.619], [0.21, 10.436, 1.121], [2.762, 12.248, 8.15], [0.429, 7.008, 3.226], [9.319, 1.888, 12.105], [9.601, 8.167, 10.811], [0.645, 1.057, 5.868], [11.44, 9.067, 14.165], [6.452, 11.251, 6.393], [4.949, 8.181, 4.228], [6.179, 0.277, 8.625], [3.49, 14.483, 11.644], [0.017, 12.294, 5.44], [2.694, 4.422, 10.573], [6.308, 12.48, 13.815], [2.961, 9.994, 5.119], [7.76, 7.124, 2.806], [12.805, 13.629, 8.137], [8.13, 14.209, 4.962], [8.893, 11.002, 7.632], [1.64, 5.971, 14.189], [11.015, 5.462, 2.267], [4.194, 0.715, 0.951], [11.707, 1.263, 3.869], [4.978, 3.703, 13.253], [13.867, 12.397, 12.526], [8.68, 14.555, 0.973], [7.994, 10.611, 2.592], [5.864, 7.559, 8.375], [5.45, 8.131, 14.559], [3.96, 4.896, 2.531], [8.546, 2.775, 6.57], [0.169, 9.451, 8.566], [12.624, 4.034, 13.422], [3.566, 13.83, 4.655], [10.297, 12.528, 11.845]]}}, "run_times": ["melt and quench on a learned NEP in LAMMPS, and an anneal on PET-MAD-S 1.6, 6 runs (100 atoms): 1,008 to 1,131 s each on 4 vCPUs (AMD EPYC).", "r²SCAN+rVV10 relaxation in VASP, 6 runs (100 atoms): 521 to 1,408 s each on 16 vCPUs (AMD EPYC, Intel Xeon).", "r²SCAN response to a field in VASP, with no result, 3 runs: 129 to 7,365 s each on 16 vCPUs (AMD EPYC, Intel Xeon).", "r²SCAN+rVV10 elastic constants in VASP, 6 runs (100 atoms): 870 to 2,460 s each on 16 vCPUs (AMD EPYC, Intel Xeon).", "HSE06 levels in VASP, 4 runs (100 atoms): 146 to 341 s each on 16 vCPUs (AMD EPYC, Intel Xeon).", "r²SCAN optical spectrum in VASP, 4 runs (100 atoms): 523 to 706 s each on 16 vCPUs (AMD EPYC, Intel Xeon).", "r²SCAN response to a field in VASP (100 atoms): 1,936 s on 16 vCPUs (Intel Xeon).", "r²SCAN+rVV10 force constants in VASP (100 atoms): 522 s on 16 vCPUs (Intel Xeon)."]}